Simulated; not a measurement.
{"formula": "TaFeGe", "space_group": "Pnma", "property": "magnetic ordering temperature, exchange couplings and magnons", "method": {"name": "r²SCAN linear response, with a classical Monte Carlo", "program": "The DFT code and UppASD 6.0.2"}, "notes": ["These values belong to the calculated collinear order, which may well not be the real one, and another order would have others.", "The spins are turned slightly, with all the electrons free to relax, and the energy is mapped on E = −Σ J e·e over pairs of unit vectors, so a positive J favours parallel spins.", "The Curie–Weiss temperature is much rougher than an ordering temperature, and can have the wrong sign where couplings compete.", "A coupling's neighbours are the number of such pairs that an atom of its first site has, on average.", "The values leave out spin–orbit coupling.", "The remaining notes are on the crystal's structure and ground state.", "r²SCAN can give a metal moments that are too large, or that the real one lacks, and can choose the wrong order."], "caution": "Some of these results are doubtful; see the notes after them.", "structure": {"cell": {"a": 6.413, "b": 3.565, "c": 7.626}, "sites": [["Ta", "4c", 0.0378, 0.25, 0.1627], ["Fe", "4c", 0.1351, 0.25, 0.5615], ["Ge", "4c", 0.2634, 0.25, 0.8643]], "relaxed_in": "r²SCAN", "starting_structure": "a calculated one from the Materials Project"}, "values": {"neel_temperature_K": 561, "mean_field_temperature_K": 1130, "curie_weiss_temperature_K": 653, "model_keeps_the_order": true, "magnon_bandwidth_meV": 452, "fastest_magnon_speed_km_per_s": 30, "mean_spins_with_what_they_induce_μB": {"Fe": 2.38}, "chief_couplings": [{"pair": "Fe–Fe", "distance_Å": 2.66, "neighbours": 2, "spins": "parallel", "J_meV": 112.0}, {"pair": "Fe–Fe", "distance_Å": 3.57, "neighbours": 2, "spins": "parallel", "J_meV": 5.7}, {"pair": "Fe–Fe", "distance_Å": 4.31, "neighbours": 2, "spins": "opposed", "J_meV": -22.4}, {"pair": "Fe–Fe", "distance_Å": 4.46, "neighbours": 4, "spins": "opposed", "J_meV": 12.2}, {"pair": "Fe–Fe", "distance_Å": 5.1, "neighbours": 2, "spins": "parallel", "J_meV": 13.5}, {"pair": "Fe–Fe", "distance_Å": 5.59, "neighbours": 4, "spins": "opposed", "J_meV": -15.5}]}, "ground_state": {"method": "r²SCAN", "program": "dft", "energy_above_hull_meV_per_atom": 0, "magnetic_order": "antiferromagnetic"}, "notes_on_the_results": {"notes": ["In this calculation it is a metal.", "All of one atom's couplings add up to: Fe +291 meV. In such a sum each counts as positive where it favours this order. The model fades them out between 12 and 24 Å, and each sum is of the faded ones, though the chief couplings are given whole. In the model, parallel spins lie 61 meV per spin above this order, with the structure held.", "In the model this order is stable against every small turn, so no spiral, canting or other order lies lower.", "Couplings that oppose this order cancel 32% of those that favour it. The Monte Carlo's figure is sensitive to errors in that share.", "The magnons are from linear spin-wave theory without anisotropy. The long waves' speed in the slowest direction couldn't be settled. The higher magnons would be broadened by the electrons' spin flips.", "The response is on a k-mesh of 512 points, with a smearing of 0.1 eV.", "A metal's distant couplings converge slowly. In our test on 142 metals of up to 16 atoms, by the force theorem, a k-mesh 1.5 times as fine, with the couplings faded out by 36 Å, changed the mean-field temperature by a median 1%. It changed those stiffnesses and magnon speeds that we would give as values by a median 3%, and one in ten by over 14%, and it reversed the order's stability against small turns in 9 of the metals."]}, "run_times": {"this_property": ["r²SCAN single point (12 atoms, 90 k-points, spin-polarised, light settings): 15 s on 4 vCPUs (AMD EPYC).", "r²SCAN single point with exchange couplings (12 atoms, 512 k-points, spin-polarised): 7.7 min on 16 vCPUs (Intel Xeon).", "UppASD, classical Heisenberg Monte Carlo temperature scan with the model's ground state and spin waves (4 spins and 2,628 couplings per cell, supercells of some thousands of spins): 4.1 min on 4 vCPUs (AMD EPYC).", "Together these used 2.3 vCPU-hours."]}}